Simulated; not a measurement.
{"formula": "Cs3Sc2PuTe6", "space_group": "C2/m", "property": "relaxed structure and formation energy", "method": {"name": "r²SCAN+rVV10", "program": "dft", "known_error": "On compounds of Pa to Cm in our tests, with or without rVV10, it missed over 50 measured formation enthalpies by 0.07 to 0.08 eV per atom and 147 volumes by 2.2% on average."}, "notes": ["A learned potential took the relaxation's first steps, and DFT finished it. No distortion of lower symmetry was looked for, except any that an order of spins or orbitals brings, so the crystal may be unstable against one.", "The values with spin–orbit coupling rest on a further run, with no atom moved and the spins started along c. All the others leave it out. With Pa to Cm we haven't tested the coupling's effect on the formation energy against measurement, and it can differ much between functionals and between programs.", "The hull is built from a list of measured and predicted phases of these elements, in the same method. Most of those were relaxed by a learned potential and then loosely by DFT, which in a few left the potential's cell as it was.", "In our tests the cohesive energies of 22 transition metals missed by 0.4 eV per atom on average, and a compound carries its elements' errors in proportion.", "In our tests the cohesive energies of Th to Cm missed by up to 1 eV per atom.", "The density takes Pu's mass number as 244.", "A label such as Cs1 counts that element's sites, in the structure's order.", "The formation energy is relative to bcc Cs, hcp Sc (ferromagnetic in r²SCAN+rVV10, unlike the real metal; the moments lower that metal by about 40 meV per Sc atom), distorted δ-Pu (not its usual form, antiferromagnetic in r²SCAN+rVV10, unlike the real metal) and trigonal Te.", "Our list of phases has no other structure of this formula, so none was compared.", "A partly filled 5f shell has several states in r²SCAN, and a calculation can end in one that is up to 0.1 eV per atom above the lowest, with another gap and another ranking of the magnetic orders.", "The moments on plutonium are the spins alone, without the orbital moment, which opposes the spin and is usually as large or larger. The real moments on plutonium, and their order, may be quite different, or they may vanish. With five 5f electrons plutonium's real moment is about 1 μB at most, and with six it is zero, so a larger spin here doesn't mean a larger real moment.", "Plutonium has no stable isotope, so this crystal is radioactive.", "Its gap is called direct or indirect in the zone of the magnetic cell, which is twice as large as the crystal's primitive cell and folds its bands.", "With moments on an open 5f shell, the gap in r²SCAN+rVV10 was typically one to two thirds of HSE06's in our tests, both without spin–orbit coupling, which may narrow them.", "r²SCAN+rVV10 can choose the wrong magnetic order, or give one to a crystal that really has none."], "caution": "Some of these results are doubtful; see the notes after them.", "values": {"formation_energy_eV_per_atom": -1.471, "energy_above_hull_meV_per_atom": 9, "cohesive_energy_eV_per_atom": 3.93, "band_gap_eV": 0.81, "gap_is_direct": false, "least_direct_gap_eV": 0.92, "density_g_per_cm3": 5.57, "volume_Å3_per_atom": 37.25, "magnetic_order": "antiferromagnetic", "kind_of_order_is_decided_in_this_method": true, "net_moment_μB_per_formula_unit": 0.0, "formation_energy_with_spin_orbit_eV_per_atom": -1.458, "band_gap_with_spin_orbit_eV": 0.72, "dimensions_of_bonding": 3, "is_polar": false, "nearest_neighbours_Å": {"Sc–Te": 2.98, "Pu–Te": 3.13, "Cs–Te": 3.69}, "neighbours": {"Cs1": "6 Te (2 at 3.69 and 4 at 3.81 Å)", "Cs2": "6 Te (2 at 3.72, 2 at 3.78 and 2 at 3.81 Å)", "Sc": "6 Te at 2.98 Å [ScTe₆ octahedron, angles 83 to 93°]", "Pu": "6 Te (2 at 3.13 and 4 at 3.14 Å) [PuTe₆ octahedron, angles 84 to 96°]", "Te1": "2 Sc at 2.98 Å, 1 Pu at 3.13 Å and 3 Cs (1 at 3.69 and 2 at 3.78 Å)", "Te2": "2 Sc at 2.98 Å, 1 Pu at 3.14 Å and 3 Cs (1 at 3.72 and 2 at 3.81 Å)"}, "lowest_mixture_of_other_formulas": [{"formula": "CsScTe2", "space_group": "P6_3/mmc", "share_of_atoms": 0.667, "formation_energy_eV_per_atom": -1.485, "structure_is_from": "Alexandria"}, {"formula": "CsPuTe2", "space_group": "P6_3/mmc", "share_of_atoms": 0.333, "formation_energy_eV_per_atom": -1.468, "structure_is_from": "Alexandria"}], "energy_above_that_mixture_meV_per_atom": 9}, "structure": {"cell": {"a": 7.655, "b": 13.283, "c": 9.158, "beta": 106.22}, "sites": [["Cs", "2a", 0, 0, 0], ["Cs", "4g", 0, 0.339, 0], ["Sc", "4h", 0, 0.1673, 0.5], ["Pu", "2d", 0, 0.5, 0.5], ["Te", "4i", 0.2113, 0, 0.6834], ["Te", "8j", 0.237, 0.325, 0.6861]], "relaxed_in": "r²SCAN+rVV10", "before_relaxation": {"source": "a calculated one from the Alexandria database", "space_group": "C2/m", "cell": {"a": 7.746, "b": 13.415, "c": 9.207, "beta": 106.31}, "sites": [["Cs", "2a", 0, 0, 0], ["Cs", "4g", 0, 0.3369, 0], ["Sc", "4h", 0, 0.167, 0.5], ["Pu", "2d", 0, 0.5, 0.5], ["Te", "4i", 0.2122, 0, 0.6819], ["Te", "8j", 0.2355, 0.3258, 0.6834]]}}, "notes_on_the_results": {"notes": ["Through its 6 Te, Sc shares edges with 3 Sc and 3 Pu. Through its 6 Te, Pu shares edges with 6 Sc. That count leaves out Cs.", "In its magnetic order, a distortion strains the crystal by up to 0.2%, which is averaged out in the structure that is given.", "Spin–orbit coupling changes the gap by at most a third, and on average narrows the direct gaps by under a third of the least one, so the bands are taken not to be inverted by it. Its band edges weren't searched for again with spin–orbit coupling, so its gap with that may be too wide."]}, "run_times": {"relaxation_and_ground_state": ["The learned potential PET-OMat, first guess at the structure, which DFT may not use (12 atoms): 9 s on 4 vCPUs (AMD EPYC).", "r²SCAN+rVV10 single point, 2 runs (12 atoms, spin-polarised): 62 s (30 k-points, light settings) and 2.3 min (3×3×3 k-mesh) on 4 vCPUs (Intel Xeon).", "r²SCAN+rVV10 single point, 10 runs (spin-polarised): from 27 s (12 atoms, 36 k-points, light settings) to 2.1 min (12 atoms, 128 k-points) on 16 vCPUs, summing to 9.5 min.", "r²SCAN+rVV10 single point (24 atoms, 60 k-points, spin-polarised): 12 min on 32 vCPUs (Intel Xeon).", "r²SCAN+rVV10 relaxation, with its SCF unconverged (12 atoms, 48 k-points, spin-polarised, 2 steps): 4.4 min on 16 vCPUs (Intel Xeon).", "r²SCAN+rVV10 relaxation, 4 runs (spin-polarised): from 3.1 min (12 atoms, 100 k-points, 2 steps) to 17 min (24 atoms, 24 k-points, 6 steps) on 16 vCPUs, summing to 38 min.", "r²SCAN+rVV10 relaxation, 2 runs (24 atoms, spin-polarised): 18 min (60 k-points, 2 steps) and 29 min (24 k-points, 6 steps) on 32 vCPUs (Intel Xeon).", "r²SCAN+rVV10 single point with band energies, 4 runs (24 atoms, spin-polarised): from 2.9 min (18 k-points, bands at 14 k-points) to 8.5 min (60 k-points, bands at 47 k-points) on 16 vCPUs, summing to 24 min.", "r²SCAN+rVV10+SOC single point with band energies (24 atoms, 18 k-points, bands at 14 k-points): 38 min on 16 vCPUs (Intel Xeon).", "Together these used 62 vCPU-hours."]}}